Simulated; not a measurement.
{"formula": "Al2O3", "crystal": "Al2O3", "space_group": "R-3c", "property": "how much a point defect lowers the lattice thermal conductivity", "of": {"defect": "N between the atoms", "charge": 3, "unpaired_electrons": 0, "masses_amu": {"N": 14.0}, "1e20_per_cm3_as_percent_of_the_atoms": 0.085}, "series": ["Defects between the atoms in Al2O3, at a charge of +3, as scatterers of heat", "N between the atoms in Al2O3, at each charge, as a scatterer of heat", "N between the atoms in different crystals, at a charge of +3, as a scatterer of heat"], "method": {"programs": "VASP 6.6.1 for the forces, phono3py 4.13 for three-phonon scattering and the Boltzmann equation, FourPhonon 1.3 for four-phonon scattering, and our own scripts for the sum over the three lowest branches, isotope scattering (by Tamura's formula), relaxations, force constants and T-matrix", "steps": ["The defect's spin and starting structure were taken from a separate search of ours in VASP, among several structures. ", "It was relaxed in r²SCAN in supercells of 80 and 160 sites, and from r²SCAN's structure in HSE06 and in PBEsol in 80, each at that method's own lattice constants, in a uniform background charge. Its distances and stretching constants are given for the large supercell in r²SCAN, and for the small one in the other two.", "In each of those, force constants were calculated for the guest and its first neighbours, and for any far-moved or spin-bearing atoms and their neighbours, by moves of ±0.02 Å, with symmetry used for equivalent atoms. In r²SCAN's small supercell that was done for the nearest 18 atoms, out to about the second neighbours, and every method takes the outer ones' part from there. In r²SCAN's large supercell it was also done for 18 atoms at the ends of the bonds beyond those that the strain weakens most, and every method takes their part from there. HSE06 and PBEsol take the change from the small supercell to the large one from r²SCAN. Further out, to about 8 Å, the change in the force constants comes from the defect's strain and the pure crystal's third-order constants.", "Each phonon's rate of scattering is the T-matrix's, which holds to all orders for one defect in an endless crystal (after Mingo and others, 2010). It's averaged over the defect's orientations, multiplied by the concentration, and added to the phonon's other rates. A rate that is given for a frequency is a weighted mean over the phonons within about 12% of it, each scaled to it as the fourth power (or within about 20% and as the square, for the pure crystal's). So near a sharp resonance it can be far from the rate at that very frequency. Mass and bonds interfere, so their separate parts don't add up to the whole. A resonance here is a frequency at which one scattering channel's phase shift rises through an odd multiple of π/2, where that channel scatters as strongly as it can. It may be sharp or very broad, and is counted only if the shift goes on by at least 0.1π before it falls back. The shifts are found with the crystal's spectrum smoothed over about 0.2% of its highest frequency, so a resonance that needs a sharper feature of that spectrum, such as a flat band's edge, isn't counted. In 200 tests on coarser grids of frequencies and wavevectors, 96% gave the same result within 3%. In the others the lowest resonance moved by up to 60%, or was found on only one grid.", "The pure crystal was relaxed in each method, at 0 K and with no thermal expansion. HSE06's was relaxed in r²SCAN with the hybrid's change in the forces and stress added, as found in a supercell of 80 atoms.", "Its harmonic force constants come from moving each atom by ±0.02 Å, in r²SCAN in a supercell of 160 atoms. HSE06's and PBEsol's are those, plus the method's own difference from r²SCAN in 80 atoms. Each supercell has one k-point, away from Γ, and a cutoff of 420 eV. The dipoles' long-range part has VASP's Born charges in PBEsol, and the electronic permittivity in r²SCAN from our DFT code. It's multiplied by 1.01 in HSE06 and 0.92 in PBEsol, as fitted to their distant force constants.", "Its third- and fourth-order constants were fitted to the forces in small, randomly shaken supercells, in r²SCAN and in PBEsol. HSE06 has no fit of its own. It takes r²SCAN's, with the third order multiplied by 0.99, the ratio of the two methods' cubic forces in one shaken supercell.", "The conductivity is the lattice's alone, with three-phonon, four-phonon and natural isotope scattering, and is a mean over directions unless one is named. Relaxation times were summed over a mesh of 2,535 wavevectors, except in the three lowest branches, which our own script summed over 6,000 distinct ones that crowd towards Γ. There the three- and four-phonon rates are interpolated, with the three-phonon ones near Γ calculated on meshes two and four times as fine. For longer waves than were calculated, both are taken to fall as the square of the frequency. What the full solution of the Boltzmann equation adds to the relaxation times' result was taken from a mesh of 441 wavevectors, and the tunnelling between branches was added."], "known_error": "This method missed our pass mark against measurements at 300 K. For 11 impurities that give few free carriers, r²SCAN's added thermal resistivity is typically off by a factor of 1.6, either way, where the mark was 1.5. The worst three are off by 2.5 to 3, and the conductivity itself typically by 22%. Of 21 pairs of their samples that differ clearly, 15 are in the right order. A twelfth impurity gave no result. No oxide or interstitial is in that check. It's much worse for dopants that give free carriers. For five in Si, 3C-SiC and GaN, the measured added resistivity is typically four times r²SCAN's, and can be far more, probably because the carriers' own scattering is left out. So these values aren't those of a crystal with that many free carriers. The change in the force constants is cut off beyond the nearest atoms, in every method alike. Against r²SCAN's own forces for a frozen sound wave, on ten dopants, that put the bonds' part of the scattering off by about 10% in the middle of the acoustic band, and by a typical factor of 1.5 (2.7 at worst) at the lowest frequencies tested, either way. Against published calculations of 12 defects, r²SCAN's added resistivity is within 40% for nine. For three shallow dopants it's about two to four times smaller than theirs, which we haven't explained."}, "structure": {"host": {"sites_in_r²SCAN": [["Al", "12c", 0.0, 0.0, 0.1482], ["O", "18e", 0.3063, 0.0, 0.25]], "starting_structure": "a measured one from the Crystallography Open Database"}, "the_guest's_place_in_r²SCAN_as_fractions_of_the_cell": [0.0, 0.0, 0.208], "nearby_atoms_in_r²SCAN_in_Å_from_the_guest_with_x_along_a_and_y_in_the_plane_of_a_and_b": [["N", 0.0, 0.0, 0.0], ["O", -0.59, -1.16, 0.62], ["O", 1.3, 0.07, 0.62], ["O", -0.71, 1.09, 0.62], ["Al", 0.0, 0.0, -2.16], ["Al", 0.0, 0.0, 2.29], ["O", 0.95, 1.45, -1.68], ["O", -1.73, 0.09, -1.68], ["O", 0.78, -1.55, -1.68], ["Al", 2.38, 1.42, -0.36], ["Al", -2.42, 1.35, -0.36], ["Al", 0.04, -2.77, -0.36]]}, "notes": {"on all the methods": ["These values are for this defect alone, spread at random, with no clusters or precipitates. The higher concentrations may be far more than the crystal can dissolve.", "A charged defect comes with free carriers or with other defects that balance its charge, and their own scattering is left out, as is any heat that carriers conduct. For a shallow dopant, the free carriers can scatter more than the dopant does.", "The charge's pull on the ions is included only within the supercell. In 16 tests in r²SCAN, carrying it on to 11 Å by Coulomb's law typically raised the added resistivity by about 10% (from −4 to +21%), so it's probably a little low here, unless other charges screen that pull. The rates at the lowest frequencies typically rose by half, and at most nearly threefold, while some others fell. In 56 more tests it moved the lowest resonance by over 10% in about a tenth, and at most by a factor of two.", "Spin–orbit coupling is left out.", "In r²SCAN, the added resistivity at 1e20 per cm³ changes by 0.3% without the finest mesh of wavevectors, by relaxation times, and by 1.6% if the second neighbours' own force constants come from the strain alone.", "One of the pure crystal's shear moduli can be found from its long waves in two ways, which elasticity requires to agree. As speeds of sound, they differ by 7% in r²SCAN, probably from errors in the supercell's most distant force constants. ", "The pure crystal's own force constants and scattering rates were calculated once beforehand, in 304 core-hours, which the runs below leave out.", "VASP prints its BRMIX warning once in a charged cell's first, rough run, since that starts from neutral atoms' density. That one is harmless."]}, "run_times": ["r²SCAN relaxation in VASP, 2 runs (81 to 161 atoms): 525 to 1,249 s each on 16 vCPUs (AMD EPYC, Intel Xeon).", "r²SCAN force constants in VASP, 7 runs (81 to 161 atoms): 1,317 to 2,855 s each on 16 vCPUs (AMD EPYC, Intel Xeon).", "the change in the force constants, and the supercell's stability, 10 runs: 2 s each on 4 vCPUs (AMD EPYC, Intel Xeon).", "the T-matrix, and the Boltzmann equation in phono3py, 3 runs: 278 to 363 s each on 16 vCPUs (AMD EPYC, Intel Xeon).", "the scattering's phase shifts, for any resonances, 3 runs: 102 to 118 s each on 16 vCPUs (AMD EPYC, Intel Xeon).", "HSE06 relaxation in VASP (81 atoms): 966 s on 16 vCPUs (AMD EPYC).", "HSE06 force constants in VASP, 2 runs (81 atoms): 2,693 to 2,800 s each on 16 vCPUs (AMD EPYC, Intel Xeon).", "PBEsol relaxation in VASP (81 atoms): 113 s on 16 vCPUs (AMD EPYC).", "PBEsol force constants in VASP (81 atoms): 687 s on 16 vCPUs (Intel Xeon)."]}